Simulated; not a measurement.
{"formula": "Ag2GaBS4", "space_group": "I-4", "property": "point defect", "of": {"defect": "Be on B's site"}, "method": {"name": "HSE06 supercell at one k-point, with the atoms held where r²SCAN left them after a search in PBEsol, and corrected for its size", "program": "VASP 6.6.1, with our DFT code for the band gap and the permittivities, and pydefect 0.10.1 for the correction", "known_error": "Only two deep acceptors' levels were checked, which were 0.06 and 0.13 eV deeper than measured."}, "notes": ["Charges from +1 to −1 were calculated, in a supercell of 48 atoms whose images lie 10.1 Å apart. There, at one mean-value k-point, away from Γ, VASP relaxed nine defect structures with PBEsol, and then, with r²SCAN, the best at each charge that the defect held. A relaxation stops, often at its first step in the second functional, once it is predicted to gain under 4 meV more in the first or 8 meV in the second, and that gain is counted. One that runs out of steps may have up to 50 meV left. The size correction (after Kumagai and Oba) uses a static permittivity of 9.0 to 9.5 by axis.", "Only the nearest neighbours are listed, so longer bonds may be left out.", "The remaining notes are on the crystal's structure and ground state.", "r²SCAN puts Cu's and Ag's filled d levels too high, so such a compound's gap is typically 0.6 to 1.1 eV too narrow, and can close."], "caution": "Some of these results are doubtful; see the notes after them.", "structure": {"cell": {"a": 5.611, "c": 9.543}, "sites": [["Ag", "2a", 0, 0, 0], ["Ag", "2c", 0, 0.5, 0.25], ["Ga", "2b", 0, 0, 0.5], ["B", "2d", 0, 0.5, 0.75], ["S", "8g", 0.1853, 0.2802, 0.637]], "relaxed_in": "r²SCAN", "starting_structure": "a calculated one from the Alexandria database"}, "values": {"host_band_gap_eV": 2.82, "stable_charges": [0, -1], "transition_levels": [{"charges": "0/-1", "above_valence_band_eV": null, "below_conduction_band_eV": null}]}, "ground_state": {"method": "r²SCAN", "program": "our DFT code", "energy_above_hull_meV_per_atom": 20, "magnetic_order": "none"}, "notes_on_the_results": {"notes": ["VASP then ran HSE06 on three of the defect's structures and on the perfect cell, with the atoms held. Those are the states that were stable in r²SCAN or might become so, and the hybrid hasn't tested any other charge. The valence-band top is the perfect cell's highest level, moved by r²SCAN's step from its k-point to the true top, and the gap of 2.8 eV is HSE06's by our DFT code.", "A carrier is widely spread in the hybrid. In so small a cell its exchange with itself and the size correction then make its level too deep, so that isn't settled. In our tests such acceptors came out 0.15 to 0.35 eV deeper than measured.", "As the Fermi level rises through the gap, the defect's charge goes from 0 to −1. (0/−1) isn't settled, and came out 0.34 eV above the valence-band top and 2.48 eV below the conduction-band bottom. No positive state was found to be stable in the gap.", "Counting from the valence-band top, the study from r²SCAN's energies, in the same gap, has (0/−1) shallow, about 0.14 eV from the valence-band top by a hydrogen-like model.", "At a charge of −1, it has 4 S at 2.08 Å, where B had 4 S at 1.94 Å. At a charge of 0, with one unpaired electron, it has 4 S at 2.08 Å, where B had 4 S at 1.94 Å.", "At a charge of 0 a carrier has a wide orbital, which in so small a cell gains up to 0.15 eV too much by exchange with itself, so it may be bound that much less.", "HSE06 often makes so wide a gap too narrow, by a few tenths of an eV or, in the widest, by over 2 eV, so levels may lie further from one edge or both than is given, and one just inside the true gap may be missed."]}, "run_times": {"this_property": ["Our DFT code, r²SCAN single point (8 atoms, 4×4×4 k-mesh): 8 s on 4 vCPUs (AMD EPYC).", "Our DFT code, HSE06 single point with band energies (8 atoms, 4×4×4 k-mesh, bands at 1 k-point): 25 s on 16 vCPUs (AMD EPYC).", "Our DFT code, r²SCAN single point with band energies (8 atoms, 5×5×5 k-mesh, bands at 4 k-points): 7 s on 4 vCPUs (AMD EPYC).", "Our DFT code, r²SCAN DFPT Γ-point phonons, permittivity and Born charges with their ground state (8 atoms, 5×5×5 k-mesh, further k-points of its own for the field's response): 21 s on 16 vCPUs (AMD EPYC).", "pydefect, finite-size charge corrections, 10 runs: 2 s each on 4 vCPUs, summing to 20 s.", "Its runs, timed or not, include those on the perfect crystal, and the semilocal search for the defect's structures."]}}